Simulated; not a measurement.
{"formula": "Mg3Sb2", "space_group": "P-3m1", "property": "the formation energy and the cohesive energy", "method": {"name": "the RPA on formation and cohesion, starting from the crystal as relaxed in r²SCAN+rVV10", "program": "VASP 6.6.1", "as_run": ["VASP calculated the energy by the RPA, with exact exchange, on r²SCAN's orbitals, for the structure that r²SCAN+rVV10 relaxed, and moved no atom."], "by_quantity": ["formation energy, cohesive energy: RPA"], "in_general": "Exact exchange plus correlation in the random-phase approximation (RPA), on r²SCAN's orbitals, for the relaxed crystal, its elements and most free atoms, without vibrations. It takes metals and magnets. In our tests it missed 41 measured formation enthalpies by 0.05 eV per atom on average, and r²SCAN by 0.07. Twelve light insulators' cohesive energies were 0.1 to 0.4 eV per atom below the measurements in Goldzak et al. (2022). VASP gives the exchange and correlation energies. In a second check, our DFT code repeats them for the crystal and most elements, but no free atom. Our own scripts combine and extrapolate runs with several cutoffs, k-meshes, boxes and frozen cores.", "caveats": ["The error is judged from the changes with the k-mesh and from tests against a second program. The cohesive energy's error also has an allowance for the free atoms, which is largest, and partly a guess, for an open d shell. Both errors leave out the RPA's own error.", "The RPA's orbitals, r²SCAN's and not PBEsol's, were chosen here partly because they matched measured energies and volumes slightly better, in tests that may have included this crystal."]}, "notes": ["VASP calculated the energy by the RPA, with exact exchange, on r²SCAN's orbitals, for the structure that r²SCAN+rVV10 relaxed, and moved no atom.", "The error is judged from the changes with the k-mesh and from tests against a second program. The cohesive energy's error also has an allowance for the free atoms, which is largest, and partly a guess, for an open d shell. Both errors leave out the RPA's own error. Between two forms of one formula the elements cancel, which usually leaves an error of 0.01 to 0.025 eV per atom. The calculations went as far as 80 k-points for Mg₃Sb₂."], "values": {"formation_energy_by_the_RPA_in_eV_per_atom": -0.53, "cohesive_energy_by_the_RPA_in_eV_per_atom": 2.45}, "structure": {"cell": {"a": 4.554, "c": 7.216}, "sites": [["Mg", "1a", 0, 0, 0], ["Mg", "2d", "1/3", "2/3", 0.3666], ["Sb", "2d", "1/3", "2/3", 0.7721]], "relaxed_in": "r²SCAN+rVV10", "starting_structure": "a measured one from the Crystallography Open Database"}, "notes_on_the_results": {"notes": ["Formation energy by the RPA: −0.53 ± 0.03 eV per atom, from hcp Mg (space group P6_3/mmc) and rhombohedral Sb (space group R-3m), whose energies were found beforehand. Solid Mg and Sb are as r²SCAN+rVV10 relaxed them.", "r²SCAN+rVV10 itself gives a formation energy of −0.486 eV per atom.", "Cohesive energy by the RPA: 2.45 ± 0.06 eV per atom, from free atoms, without zero-point motion. For comparison, it gives 1.37 for hcp Mg and 2.73 for rhombohedral Sb, in eV per atom.", "r²SCAN+rVV10 itself gives a cohesive energy of 2.69 eV per atom. On the same structure as the RPA, exact exchange alone gives 1.2 eV per atom."], "on_the_method": {"uncertainty_of_the_calculation": {"formation energy": "0.03 eV per atom", "cohesive energy": "0.06 eV per atom"}}}, "run_times": {"this_calculation": ["Choice of k-meshes: 1 s on 4 vCPUs (Intel Xeon).", "VASP, r²SCAN ground state (5 atoms, 3,888 k-points): 11 min on 16 vCPUs (AMD EPYC).", "VASP, RPA@r²SCAN total energy with its ground state (5 atoms, 18 k-points, 540 eV cutoff, all bands, 360 eV response cutoff): 92 min on 32 vCPUs (Intel Xeon).", "VASP, EXX@r²SCAN energy with its ground state, 2 runs (5 atoms, 18 k-points): 42 to 59 s each on 16 vCPUs (AMD EPYC).", "VASP, RPA@r²SCAN total energy at reduced cutoffs with its ground state, 2 runs (5 atoms, 400 eV cutoff, bands to 160 eV, 109 eV response cutoff): 2.5 min (18 k-points) and 6.0 min (36 k-points) on 16 vCPUs (Intel Xeon).", "VASP, RPA@r²SCAN total energy at reduced cutoffs with its ground state (5 atoms, 80 k-points, 400 eV cutoff, bands to 160 eV, 109 eV response cutoff): 6.5 min on 32 vCPUs (AMD EPYC).", "Together these used 58 vCPU-hours."]}}